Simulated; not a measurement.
{"formula": "LaTa3O9", "space_group": "Pnma", "property": "point defect", "of": {"defect": "Zr on La's site"}, "method": {"name": "HSE06 supercell at one k-point, with the atoms held where r²SCAN left them after a search in PBEsol, and corrected for its size", "program": "VASP 6.6.1, with our DFT code for the band gap and the permittivities, and pydefect 0.10.1 for the correction", "known_error": "Twenty donors' levels were 0.13 eV from measured ones on average, but the eight deeper than 0.1 eV were 0.3 off and the worst 1.2."}, "notes": ["Only the nearest neighbours are listed, so longer bonds may be left out.", "In such a compound of Ta, HSE06's gap may be too wide as well as too narrow, and the levels' depths err with it.", "The remaining notes are on the crystal's structure and ground state.", "In a wide-gap oxide of Ti, V, Nb, Ta, Mo or W, the gap in r²SCAN is typically 0 to 15% below the measured edge of absorption, by our tests."], "caution": "Some of these results are doubtful; see the notes after them.", "structure": {"cell": {"a": 6.589, "b": 7.685, "c": 12.528}, "sites": [["La", "4c", 0.0486, 0.25, 0.5231], ["Ta", "4a", 0, 0, 0], ["Ta", "8d", 0.2188, 0.0022, 0.2836], ["O", "4c", 0.1918, 0.25, 0.3186], ["O", "4c", 0.2938, 0.25, 0.7959], ["O", "4c", 0.4364, 0.25, 0.5204], ["O", "8d", 0.0271, 0.0327, 0.1565], ["O", "8d", 0.0899, 0.017, 0.6657], ["O", "8d", 0.2165, 0.5278, 0.4568]], "relaxed_in": "r²SCAN", "starting_structure": "a measured one from the Crystallography Open Database"}, "values": {"host_band_gap_eV": 4.29, "stable_charges": [1, 0], "further_charges_may_be_stable": true, "transition_levels": [{"charges": "+1/0", "above_valence_band_eV": 4.27, "below_conduction_band_eV": 0.02}]}, "ground_state": {"method": "r²SCAN", "program": "our DFT code", "energy_above_hull_meV_per_atom": 0, "magnetic_order": "none"}, "notes_on_the_results": {"notes": ["Charges from +1 to −1 were calculated, in a supercell of 104 atoms whose images lie 10.1 Å apart. There, at one mean-value k-point, away from Γ, VASP relaxed twelve defect structures with PBEsol, and then, with r²SCAN, the best at each charge that the defect held. A relaxation stops, often at its first step in the second functional, once it is predicted to gain under 4 meV more in the first or 8 meV in the second, and that gain is counted. One that runs out of steps may have up to 50 meV left. The size correction (after Kumagai and Oba) uses a static permittivity taken as 30 to over 200 by axis. In our DFT code's perturbation theory with r²SCAN a polar vibration is too near zero in frequency to fix the permittivity, and that vibration is taken as real and very soft.", "VASP then ran HSE06 on three of the defect's structures and on the perfect cell, with the atoms held. Those are the states that were stable in r²SCAN or might become so, with any other spin that lay lowest in PBEsol but that neither of the two could hold, and the hybrid hasn't tested any other charge. The valence-band top is the perfect cell's highest level, moved by r²SCAN's step from its k-point to the true top, and the gap of 4.3 eV is HSE06's by our DFT code. These values leave out spin–orbit coupling, which narrows the ground state's gap by 0.03 eV.", "As the Fermi level rises through the gap, the defect's charge goes from +1 to 0. (+1/0) lies 4.27 eV above the valence-band top and 0.02 eV below the conduction-band bottom. No negative state was found to be stable in the gap (but no starting structure put a second electron into the first one's distortion).", "Counting from the valence-band top, the study from r²SCAN's energies, in the same gap, has (+1/0) at 4.11 eV. That study's energy at a charge of 0 isn't plain r²SCAN's, whose self-interaction tends to spread a carrier. The trapped electron's energy is taken from its orbital, as calculated in the same structure without that carrier. Not all of that study's levels are settled.", "At a charge of +1, it has 8 O at 2.13 to 2.68 Å, where La had 9 O at 2.46 to 2.82 Å (of which 1 O is now 3.07 Å away), and lies 0.3 Å off the site. At a charge of 0, with one unpaired electron and 57% of the atoms' spin on two Ta, it has 8 O at 2.12 to 2.73 Å, where La had 9 O at 2.46 to 2.82 Å (of which 1 O is now 3.11 Å away), and lies 0.3 Å off the site.", "Where Zr has a partly filled d or f shell, its levels are less sure, since its structures and spins come from semilocal functionals, and a hybrid too can misplace such a shell. At a charge of −1 the extra electrons spread widely from each of the search's usual starting structures that settled in PBEsol, whose conduction band lies too low. A DX centre isn't ruled out.", "Another form of this crystal is 4 meV per atom lower, so this one may be unstable to a distortion that this supercell can't hold."]}, "run_times": {"this_property": ["Our DFT code, r²SCAN single point (52 atoms, 18 k-points): 13 s on 16 vCPUs (AMD EPYC).", "Our DFT code, HSE06 single point (52 atoms, 8 k-points): 3.9 min on 16 vCPUs (AMD EPYC).", "Our DFT code, r²SCAN single point with band energies (52 atoms, 32 k-points, bands at 4 k-points): 14 s on 16 vCPUs (AMD EPYC).", "Our DFT code, r²SCAN DFPT Γ-point phonons, permittivity and Born charges with their ground state (52 atoms, 18 k-points, further k-points of its own for the field's response): 5.3 min on 16 vCPUs (AMD EPYC).", "Our DFT code, r²SCAN DFPT Γ-point phonons with their ground state (52 atoms, 72 k-points): 11 min on 16 vCPUs (AMD EPYC).", "pydefect, finite-size charge corrections, 23 runs: 2 to 5 s each on 4 vCPUs (AMD EPYC), summing to 84 s.", "Its runs, timed or not, include those on the perfect crystal, and the semilocal search for the defect's structures."]}}